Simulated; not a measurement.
{"formula": "Ge4Sb2Te7", "space_group": "R-3m", "property": "effective masses", "method": {"name": "r²SCAN+rVV10 without spin–orbit coupling or phonons, as the bare bands' conductivity masses, averaged over each edge's carriers at 300 K", "program": "The DFT code and BoltzTraP2 26.3.1"}, "notes": ["A carrier's mass is the harmonic mean over directions.", "The distance to the next band is the least at one k-point, among the states within 0.1 eV of the edge.", "Spin–orbit coupling on its heavy atoms can change the masses markedly.", "The remaining notes are on the crystal's structure and ground state.", "The ground state's two gaps alone don't show whether spin–orbit coupling has inverted the bands.", "Without spin–orbit coupling, a narrow gap in r²SCAN+rVV10 of a compound of Sb, Te, Hg or Tl can be too wide as well as too narrow.", "With spin–orbit coupling a gap in r²SCAN+rVV10 is usually too narrow, unless the bands are inverted, so it needn't be nearer the real one than the gap without."], "caution": "Some of these results are doubtful; see the notes after them.", "values": {"electron_mass_mₑ": 0.21, "electron_masses_by_direction_mₑ": {"in the ab plane": 0.16, "along c": 0.69}, "electron_density_of_states_mass_mₑ": 0.71, "effective_density_of_conduction_states_at_300_K_per_cm3": 1.5e+19, "conduction_bottom_at": "Γ", "distance_to_the_next_conduction_band_eV": 0.0, "hole_mass_mₑ": 0.076, "hole_masses_by_direction_mₑ": {"in the ab plane": 0.052, "along c": 1.3}, "hole_density_of_states_mass_mₑ": 0.1, "effective_density_of_valence_states_at_300_K_per_cm3": 8.4e+17, "valence_top_at": "Γ", "distance_to_the_next_valence_band_eV": 0.16}, "structure": {"cell": {"a": 4.23, "c": 72.338}, "sites": [["Ge", "6c", 0, 0, 0.0708], ["Ge", "6c", 0, 0, 0.3098], ["Sb", "6c", 0, 0, 0.4553], ["Te", "3a", 0, 0, 0], ["Te", "6c", 0, 0, 0.1456], ["Te", "6c", 0, 0, 0.2394], ["Te", "6c", 0, 0, 0.3804]], "relaxed_in": "r²SCAN+rVV10", "starting_structure": "a calculated one, made by putting other elements into a structure from the Materials Project or the Crystallography Open Database and relaxing it with the learned potential PET-OMat"}, "ground_state": {"method": "r²SCAN+rVV10", "program": "dft", "energy_above_hull_meV_per_atom": 27, "magnetic_order": "none"}, "notes_on_the_results": {"notes": ["Two bands meet at the conduction bottom.", "Spin–orbit coupling may invert these bands, which would make these masses false."], "on_the_method": {"known_error": "Spin–orbit coupling takes much of this crystal's gap, so these masses can be far off, which our tests don't cover."}}, "run_times": {"this_property": ["r²SCAN+rVV10 single point with band energies, 6 runs (13 atoms, 64 k-points): from 10 s (bands at 24 k-points) to 36 s (bands at 320 k-points) on 16 vCPUs (AMD EPYC), summing to 2.2 min.", "r²SCAN+rVV10 single point with band energies (13 atoms, 64 k-points, bands at 1 k-point): 21 s on 4 vCPUs (Intel Xeon).", "BoltzTraP2, band interpolation and Boltzmann transport (13 atoms, 8 bands, 675 irreducible k-points): 30 s on 4 vCPUs (AMD EPYC).", "Together these used 39 vCPU-minutes."]}}